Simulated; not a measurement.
{"formula": "CsV2O5", "space_group": "P2_1/c", "property": "band gap and magnetic moments under pressure", "method": {"name": "r²SCAN+U (U = 1 eV on V), from cells of slightly less and more volume with the shape and atoms relaxed, at 0 K", "program": "dft", "known_error": "In our tests of r²SCAN on nine mostly stiff crystals without moments, the gap's dE/d ln V was on average 1.0 eV from the measured one and its dE/dP 7 meV per GPa, though a soft crystal's error per GPa can be many times that, and those tests say nothing of a magnet's slopes."}, "notes": ["The remaining notes are on the crystal's structure and ground state.", "r²SCAN+U can choose the wrong magnetic order, or give one to a crystal that really has none.", "A U can give moments to a compound with one d electron that really has none, as it does the metal SrVO₃, and VO₂, whose ions really pair."], "caution": "Some of these results are doubtful; see the notes after them.", "structure": {"cell": {"a": 7.206, "b": 9.827, "c": 7.8, "beta": 90.81}, "sites": [["Cs", "4e", 0.1064, 0.1242, 0.2276], ["V", "4e", 0.3775, 0.7054, 0.5116], ["V", "4e", 0.385, 0.0234, 0.6641], ["O", "4e", 0.169, 0.6799, 0.5832], ["O", "4e", 0.1782, 0.077, 0.6192], ["O", "4e", 0.3878, 0.6294, 0.3127], ["O", "4e", 0.4316, 0.6141, 0.9793], ["O", "4e", 0.4567, 0.1327, 0.859]], "relaxed_in": "r²SCAN+U (U = 1 eV on V)", "starting_structure": "a calculated one from the Materials Project"}, "values": {"gap_slope_with_pressure_meV_per_GPa": -25.7, "gap_slope_with_log_volume_eV": 0.59, "least_direct_gap_slope_with_log_volume_eV": 0.6, "log_moment_slope_with_log_volume": 0.01, "hydrostatic_bulk_modulus_GPa": 23.2}, "ground_state": {"method": "r²SCAN+U", "program": "dft", "energy_above_hull_meV_per_atom": 0, "band_gap_eV": 1.92, "magnetic_order": "antiferromagnetic"}, "notes_on_the_results": {"notes": ["With 2% less and more volume (steps of 0.02 in ln V), and the shape and atoms relaxed, in the same magnetic order, the pressure changes by +0.49 and −0.44 GPa, which is a bulk modulus of 23.2 GPa. Each 1% of volume changes a by 0.78%, b by 0.01% and c by 0.21%, and the angles too.", "The r²SCAN+U gap changes by −11 meV when squeezed and by +13 meV when stretched, so dE/d ln V is 0.59 eV and dE/dP is −25.7 meV per GPa.", "The gap stays direct, so the least direct gap has nearly the same slope.", "The integral of the spin density's size, which is 0.16 μB per atom, changes by −0.03% when squeezed and by +0.03% when stretched, so d ln m/d ln V is 0.01.", "A slope of under 1 eV in the volume is within the method's error, so even its sign is unsure."]}, "run_times": {"this_property": ["r²SCAN+U relaxation in a fixed cell, 11 runs (64 atoms, 36 k-points, spin-polarised): from 2.9 min (3 steps) to 7.4 min (8 steps) on 16 vCPUs (AMD EPYC), summing to 55 min.", "r²SCAN+U single point with band energies, 3 runs (64 atoms, 36 k-points, bands at 73 k-points, spin-polarised): 2.8 to 3.5 min each on 16 vCPUs (AMD EPYC), summing to 9.6 min.", "Together these used 17 vCPU-hours."]}}